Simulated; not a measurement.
{"formula": "La3ScO6", "space_group": "Cmc2_1", "property": "band gap", "method": {"name": "HSE06, without phonons or spin–orbit coupling, but for the values that name the coupling", "program": "dft"}, "notes": ["Coordinates of k are in the reciprocal axes of the conventional cell."], "values": {"band_gap_eV": 5.42, "gap_type": "indirect", "valence_top_at": "zone-boundary point k = (0, 1, 0)", "conduction_bottom_at": "Γ", "least_direct_gap_eV": 5.47, "least_direct_gap_at": "Γ", "band_gap_with_spin_orbit_eV": 5.41}, "structure": {"cell": {"a": 9.439, "b": 11.848, "c": 5.83}, "sites": [["La", "4a", 0, 0.1046, 0], ["La", "8b", 0.1948, 0.393, 0.0387], ["Sc", "4a", 0, 0.3117, 0.5695], ["O", "4a", 0, 0.284, 0.2276], ["O", "4a", 0, 0.4599, 0.7304], ["O", "8b", 0.1539, 0.239, 0.7431], ["O", "8b", 0.1598, 0.0124, 0.2714]], "relaxed_in": "r²SCAN", "starting_structure": "a calculated one from the Alexandria database"}, "ground_state": {"method": "r²SCAN", "program": "dft", "energy_above_hull_meV_per_atom": 62, "band_gap_eV": 4.37, "magnetic_order": "none"}, "notes_on_the_results": {"notes": ["The gap with spin–orbit coupling is HSE06's, less the 0.01 eV that the coupling takes from the gap in r²SCAN on this structure.", "The remaining notes are on the crystal's structure and ground state.", "Another structure of this formula, one from the Materials Project in space group R-3, lies 18 meV per atom below the crystal."], "on_the_method": {"known_error": "In our tests on crystals other than halides to which it gave 4 to 6 eV, HSE06 missed 14 measured band gaps by 0.4 eV on average, nearly always too narrow, and 28 edges of absorption by as much, either way."}}, "run_times": {"this_property": ["HSE06 single point with band energies (20 atoms, 16 k-points, bands at 2 k-points): 36 s on 16 vCPUs (AMD EPYC).", "r²SCAN+SOC single point with band energies (20 atoms, 32 k-points, with a search for the band edges over many further k-points): 87 s on 16 vCPUs (AMD EPYC).", "Together these used 33 vCPU-minutes.", "Of these, the runs added for a study of the band edges with spin–orbit coupling (methods run: r²SCAN+SOC) used 23 vCPU-minutes.", "A calculation may also rest on runs that weren't added for it."]}}